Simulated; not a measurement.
{"step": "C• + HF → C–F + H", "site": "a dangling bond on C, backed by three Si (a C adatom over a second-layer C)", "place": "0.5 Å into the amorphous SiO₂ from interface 1, the Si face, (0001), of 4H-SiC under SiO₂", "stack": "SiO₂ on the polar faces of 4H-SiC", "series": ["a molecule that passivates one dangling bond and frees an H atom (at H182, a dangling bond on C, backed by three Si (a C adatom over a second-layer C)) in a stack of SiO₂ on the polar faces of 4H-SiC, by the molecule", "the step X• + HF → X–F + H (X is the site's own atom), at the dangling bonds in a stack of SiO₂ on the polar faces of 4H-SiC"], "model": "The clean cell has 282 atoms and is 11.1 × 11.1 Å in the plane. It repeats 15 Å of 4H-SiC and 11 Å of amorphous SiO₂, with no vacuum. In the plane the 4H-SiC has r²SCAN's lattice constant (a = 3.078 Å). The film is one small, fully bonded network of about 2.2 g/cm³, which stands in for the glass. Interface 1 has 11 Si–O bonds to the film, with one C adatom on three Si. Interface 2 has eight C–Si and three C–O bonds to the film. The cell is one of 48 networks that were annealed by switching bonds under a model of springs, with eight H atoms on chosen sorts of site. The learned potential PET-MAD relaxed the lowest, and r²SCAN chose among eight for a low energy, a clean gap, a small field in the channel and a usual density. The cell was aged until 47 anneals and pushes with PET-MAD proposed nothing that r²SCAN put 0.01 eV lower. r²SCAN then relaxed its atoms and its period. A real interface has many local structures, and this is only one.", "method": "Plane-wave PAW DFT in our DFT code, with waves that fade out about a cutoff of 510 eV and end at 561, the one k-point (¼, ¼, ¼) and 0.01 eV of Gaussian smearing. A model of springs sketched routes for this step, with its possible partners and the sides from which they meet. A learned potential followed those, and proposed 4 routes. The meta-GGA r²SCAN took a single point at each one's top, and relaxed the ends of each, with all atoms free in a fixed lattice. It ran a climbing-image nudged elastic band of five inner images on 2 of them, and the one with about the lowest top is given, with a preference for the named bonds and for low ends. The screened hybrid HSE06 then relaxed that route's ends and band again. The values in the double range-separated hybrid HISS and the long-range corrected hybrid LC-ωPBE are single points on HSE06's structures. The values in r²SCAN+rVV10 and the GGA RPBE are single points on r²SCAN's structures. The periodic images of each stage's fitted dipole are removed by this study's own model of layered dielectrics. Every functional's start, top and end were solved with a search for lower electronic states. This is one step at one site of one model, and another mechanism can be lower. The energies have no vibrations, tunnelling or temperature.", "known_errors": "Against 10 measured activation energies of H₂'s reaction with dangling bonds and of the H's loss, with zero-point terms, HSE06 was 0.35 eV off on average (16% of their size). That missed our marks, but beat predicting no change between like cases. The others' mean misses were: HISS 0.36 eV (17%), r²SCAN 0.39 eV (18%). At the Si and Ge of a channel, its barriers counted from H₂ in the gas were on average 0.33 eV too low (21%), and its energies to free an H atom 0.48 eV too high (18%). Some of the measured barriers count from H₂ dissolved in the oxide, which could move that first error by 0.1 eV (6%) either way. Those are all in Si, SiGe, SiC or SiO₂, and no other material's, passivant's or step's energy was checked. In 162 cases drawn at random, a wider search from another seed found a top over 0.1 eV lower in r²SCAN for 11, by up to 1.05 eV (65% of its barrier). In 124 cases, VASP's r²SCAN barrier on the same structures differed by 0.01 eV on average (0.9%). A site alone was relaxed once from the clean stack's structure, with no search for lower forms. ", "notes": ["In HSE06 and r²SCAN the H that is given off ends bonded to Si178, and not as a free atom.", "In HSE06 and r²SCAN the program warned that an end may lie above its minimum, which would make the barrier from it too low.", "In HSE06 the path from the end has to climb at least 2.69 eV out of a well past the top, which is more than its barrier. So no rate is given that way.", "In HSE06 the path passes a well of at least 2.69 eV, so it is more than one step, and only one of its tops was climbed.", "In HSE06 the path dips at least 2.68 eV under its start on that side of the top, so the barrier from that dip is higher.", "In r²SCAN the path from the end has to climb at least 2.97 eV out of a well past the top, which is more than its barrier. So no rate is given that way.", "In r²SCAN the path passes a well of at least 2.97 eV, so it is more than one step, and only one of its tops was climbed.", "In r²SCAN the path dips at least 2.97 eV under its start on that side of the top, so the barrier from that dip is higher."], "conventions": "The reaction energy is the end's less the start's. Each is this route's own local minimum, with the reactants or the products side by side, and their lowest form can lie well under it. Atoms keep their numbers in the clean stack, but for added ones and the site's own H, which follow those, and z runs across the layers. Each near atom is given in one periodic image, so a bond may cross the cell's edge. An IAO charge is an atom's charge in our DFT code's intrinsic atomic orbitals.", "bonds_in_HSE06": {"broken": ["Si178–C181", "F283–H284"], "formed": ["Si178–H284", "C181–F283"]}, "barrier_eV": {"HSE06": 1.58, "HISS": 1.74, "LC-ωPBE": 1.75, "r²SCAN": 1.54, "r²SCAN+rVV10": 1.53, "RPBE": 1.64}, "reverse_barrier_eV": {"HSE06": 1.99, "HISS": 2.32, "LC-ωPBE": 2.38, "r²SCAN": 1.93, "r²SCAN+rVV10": 1.91, "RPBE": 1.75}, "reaction_energy_eV": {"HSE06": -0.41, "HISS": -0.58, "LC-ωPBE": -0.63, "r²SCAN": -0.38, "r²SCAN+rVV10": -0.37, "RPBE": -0.11}, "eV over the neutral dangling bond alone and HF in the gas": {"start": {"HSE06": -0.14, "HISS": -0.16, "LC-ωPBE": -0.12, "r²SCAN": -0.33, "r²SCAN+rVV10": -0.49, "RPBE": 0.13}, "top": {"HSE06": 1.44, "HISS": 1.58, "LC-ωPBE": 1.63, "r²SCAN": 1.22, "r²SCAN+rVV10": 1.04, "RPBE": 1.77}, "end": {"HSE06": -0.55, "HISS": -0.74, "LC-ωPBE": -0.75, "r²SCAN": -0.71, "r²SCAN+rVV10": -0.86, "RPBE": 0.02}}, "eV over the neutral passivated site alone and a free H atom": {"start": {"HSE06": -1.33, "HISS": -1.35, "LC-ωPBE": -1.28, "r²SCAN": -1.56, "r²SCAN+rVV10": -1.63, "RPBE": -1.32}, "top": {"HSE06": 0.25, "HISS": 0.38, "LC-ωPBE": 0.47, "r²SCAN": -0.02, "r²SCAN+rVV10": -0.1, "RPBE": 0.33}, "end": {"HSE06": -1.74, "HISS": -1.93, "LC-ωPBE": -1.91, "r²SCAN": -1.95, "r²SCAN+rVV10": -2.0, "RPBE": -1.43}}, "reaction_energy_between_the_separated_parts_eV": {"HSE06": 1.19, "HISS": 1.19, "LC-ωPBE": 1.16, "r²SCAN": 1.24, "r²SCAN+rVV10": 1.14, "RPBE": 1.44}, "agreement_of_the_functionals": {"spread_of_the_barrier": "0.22 eV, or 14% of HSE06's barrier", "all_give_the_reaction_energy_one_sign": true}, "paths": {"HSE06": {"distance_along_it_angstrom": [0.0, 0.11, 2.21, 3.96, 6.02, 7.78, 9.73], "uncorrected_energy_eV": [0.0, 0.0, -2.68, 0.23, -0.48, 1.57, -0.41], "lengths_angstrom": {"Si178–C181": [2.0, 2.0, 2.95, 1.87, 1.94, 2.15, 2.86], "Si178–H284": [2.63, 2.66, 2.81, 2.84, 2.66, 1.8, 1.48], "C181–F283": [2.76, 2.79, 2.73, 1.48, 1.31, 1.3, 1.3], "F283–H284": [0.94, 0.94, 2.02, 2.04, 2.5, 2.43, 2.62]}}, "r²SCAN": {"distance_along_it_angstrom": [0.0, 2.29, 3.05, 5.04, 6.66, 8.73, 11.16], "uncorrected_energy_eV": [0.0, -2.97, -2.11, -0.89, -0.89, 1.54, -0.39], "lengths_angstrom": {"Si178–C181": [2.01, 3.03, 2.51, 1.92, 1.93, 2.1, 2.87], "Si178–H284": [2.62, 3.14, 2.95, 2.54, 3.09, 1.58, 1.48], "C181–F283": [2.76, 2.7, 2.53, 1.36, 1.31, 1.31, 1.31], "F283–H284": [0.95, 2.24, 2.31, 1.98, 3.02, 2.73, 2.63]}}}, "hydrogen's_vibrations_in_r²SCAN": {"moving_atoms_with_all_others_held": ["H284"], "harmonic_modes_per_cm": {"start": [543, 576, 3323], "top": ["271i", 939, 1644], "end": [767, 824, 2180]}, "zero_point_energy_to_add_eV": {"barrier": {"H": -0.115, "D": -0.082}, "reverse_barrier": {"H": -0.074, "D": -0.052}, "reaction_energy": {"H": -0.042, "D": -0.029}}}, "electrons_in_HSE06": {"gap of 4H-SiC, eV": 3.13, "start": {"iao_charges": {"F283": -0.5, "H284": 0.45, "C181": -0.74}, "hirshfeld_spins": {"C181": 0.6, "C160": 0.13}, "localised orbitals over the valence edge of 4H-SiC": [{"eV": 0.68, "spin": "up", "filling": 1.0, "largest_shares": {"C181": 0.42, "C160": 0.2, "Si145": 0.07}}, {"eV": 3.37, "spin": "down", "filling": 0.0, "largest_shares": {"C181": 0.39, "C160": 0.1, "H284": 0.09, "Si178": 0.06}}]}, "top": {"iao_charges": {"F283": -0.21, "H284": -0.08, "C181": -0.24}, "hirshfeld_spins": {"C181": 0.32, "H284": 0.19, "Si176": 0.11, "F283": 0.06}, "localised orbitals over the valence edge of 4H-SiC": [{"eV": -0.4, "spin": "down", "filling": 1.0, "largest_shares": {"C181": 0.22, "Si175": 0.1, "C160": 0.08, "F283": 0.07}}, {"eV": 0.83, "spin": "up", "filling": 1.0, "largest_shares": {"C181": 0.28, "H284": 0.24, "Si176": 0.09, "C152": 0.06}}, {"eV": 2.79, "spin": "down", "filling": 0.0, "largest_shares": {"H284": 0.23, "C181": 0.23, "Si176": 0.11, "C152": 0.04}}]}, "end": {"iao_charges": {"F283": -0.2, "H284": -0.1, "C181": -0.23}, "hirshfeld_spins": {"C181": 0.55, "F283": 0.12}, "localised orbitals over the valence edge of 4H-SiC": [{"eV": 0.74, "spin": "up", "filling": 1.0, "largest_shares": {"C181": 0.51, "F283": 0.12}}, {"eV": 3.39, "spin": "down", "filling": 0.0, "largest_shares": {"C181": 0.28, "Si175": 0.07, "Si176": 0.06, "F283": 0.05}}]}}, "ends_in_HSE06": {"start": [{"atom": "F283", "bonds_angstrom": {"H284": 0.943}}, {"atom": "H284", "bonds_angstrom": {"F283": 0.943}}, {"atom": "C181", "bonds_angstrom": {"Si175": 1.987, "Si176": 1.991, "Si178": 2.0}, "bond_angles_degrees": [85.3, 86.0, 86.2]}], "end": [{"atom": "F283", "bonds_angstrom": {"C181": 1.303}}, {"atom": "H284", "bonds_angstrom": {"Si178": 1.481}}, {"atom": "C181", "bonds_angstrom": {"F283": 1.303, "Si175": 1.922, "Si176": 1.929}, "bond_angles_degrees": [90.6, 134.5, 134.9]}]}, "near_atoms_in_HSE06_angstrom": {"start": {"H284": [-0.02, 1.65, 1.41], "Si178": [0.35, 1.35, -1.18], "C181": [-1.18, 0.94, 0.05], "Si175": [-1.54, -0.61, -1.14], "F283": [0.8, 2.04, 1.64], "C152": [1.79, 0.17, -1.6], "C160": [-1.14, 0.89, -2.16], "H191": [0.52, -1.65, 2.09], "Si176": [-2.27, 2.01, -1.23], "O226": [3.27, 1.0, 0.65], "C153": [0.93, 3.09, -1.71], "O278": [-2.44, -1.68, 2.32], "C157": [-3.27, -1.28, -1.63], "Si200": [-1.28, -1.28, 3.37], "O244": [-1.17, 0.34, 3.5], "O230": [-4.38, 0.18, 0.58], "O281": [2.76, 1.12, 3.35], "Si211": [3.61, 1.67, 2.1], "H183": [2.48, 3.69, 0.34], "O277": [-0.36, 4.51, 0.46], "Si170": [-4.54, -0.04, -1.04], "C163": [-1.99, 3.82, -1.73], "C158": [-4.07, 1.63, -1.74], "O224": [-3.61, 1.83, 2.65], "O247": [-0.95, 3.04, 3.73], "Si203": [-1.19, 1.63, 4.48], "Si205": [-4.7, 1.47, 1.52], "O264": [3.65, 3.29, 2.07]}, "top, those over 0.1 Å from the start": {"H284": [0.0, 0.0, 0.0], "C181": [-1.33, 1.25, 0.18], "F283": [-1.31, 1.43, 1.47], "O226": [3.16, 1.06, 0.63], "O244": [-1.24, 0.28, 3.73], "O224": [-3.69, 1.87, 2.7], "Si203": [-1.27, 1.63, 4.61]}, "end, those over 0.1 Å from the start": {"H284": [0.46, 1.47, 0.28], "Si178": [0.55, 1.42, -1.19], "C181": [-1.87, 0.75, 0.19], "F283": [-1.77, 0.81, 1.49], "C152": [1.85, 0.17, -1.68], "C160": [-1.07, 0.93, -2.0], "C153": [0.98, 3.14, -1.79], "Si200": [-1.31, -1.34, 3.46], "O244": [-1.24, 0.24, 3.8], "O230": [-4.48, 0.19, 0.59], "O281": [2.65, 1.15, 3.29], "O224": [-3.74, 1.88, 2.7], "O247": [-1.01, 2.98, 3.8], "Si203": [-1.29, 1.61, 4.63]}}, "other_routes_in_r²SCAN": ["Its top lies 0.96 eV under the given one's, and in it Si176–C181 also breaks."], "run_times": ["r²SCAN relaxation in our DFT code (282 atoms): 48 s on 16 vCPUs (AMD EPYC).", "r²SCAN single point with a search for lower states in our DFT code, 2 runs (281 to 282 atoms): 100 to 182 s each on 16 vCPUs (AMD EPYC, Intel Xeon).", "sketches of the reaction's routes from a model of springs: 4 s on 2 vCPUs (AMD EPYC).", "searches for saddles and their ends with a learned potential, and not DFT (283 atoms): 82 s on one shared H100.", "r²SCAN single point in our DFT code, 4 runs (283 atoms): 63 to 175 s each on 16 vCPUs (AMD EPYC, AMD EPYC 9755, Intel Xeon).", "r²SCAN relaxation of a reaction's end in our DFT code, 10 runs (281 to 283 atoms): 110 to 390 s each on 16 vCPUs (AMD EPYC, AMD EPYC 9755, Intel Xeon).", "r²SCAN elastic band in our DFT code, 2 runs (283 atoms): 5,312 to 10,312 s each on 16 vCPUs (Intel Xeon).", "r²SCAN relaxation of a reaction's end in our DFT code, 2 runs (282 to 283 atoms): 10 to 12 s each on one H100.", "r²SCAN single point with a search for lower states in our DFT code, 4 runs (282 to 283 atoms): 11 to 13 s each on one H100.", "HSE06 relaxation in our DFT code (282 atoms): 221 s on 16 vCPUs (AMD EPYC).", "HSE06 single point with a search for lower states in our DFT code, 2 runs (281 to 282 atoms): 29 to 31 s each on one H200.", "HSE06 relaxation of a reaction's end in our DFT code, 3 runs (282 to 283 atoms): 15 to 21 s each on one H100.", "HSE06 elastic band in our DFT code (283 atoms): 417 s on one H100.", "HSE06 single point with a search for lower states in our DFT code, 4 runs (282 to 283 atoms): 30 to 44 s each on one H100.", "HSE06 relaxation of a reaction's end in our DFT code (281 atoms): 18 s on one H200.", "HISS single point with a search for lower states in our DFT code, 4 runs (282 to 283 atoms): 45 to 58 s each on one H100.", "HISS single point with a search for lower states in our DFT code, 2 runs (281 to 282 atoms): 45 to 53 s each on one H200.", "RPBE single point with a search for lower states in our DFT code, 4 runs (282 to 283 atoms): 10 to 12 s each on one H100.", "RPBE single point with a search for lower states in our DFT code, 2 runs (281 to 282 atoms): 92 to 107 s each on 16 vCPUs (AMD EPYC).", "r²SCAN+rVV10 single point with a search for lower states in our DFT code, 4 runs (282 to 283 atoms): 11 to 14 s each on one H100.", "r²SCAN+rVV10 single point with a search for lower states in our DFT code, 2 runs (281 to 282 atoms): 80 to 179 s each on 16 vCPUs (AMD EPYC, Intel Xeon).", "LC-ωPBE single point with a search for lower states in our DFT code, 4 runs (282 to 283 atoms): 64 to 96 s each on one H100.", "LC-ωPBE single point with a search for lower states in our DFT code, 2 runs (281 to 282 atoms): 67 to 68 s each on one H200.", "r²SCAN displacements of hydrogen in our DFT code, 3 runs (283 atoms): 357 to 1,323 s each on 16 vCPUs (Intel Xeon)."]}